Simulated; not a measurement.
{"material": "amorphous SiO₂/largely crystalline HfO₂ with an oxide layer of 75% P and 25% La", "family": "dipole layers between amorphous silica and largely crystalline hafnia", "design": {"dopant": "La", "codopant": "P", "share": 75}, "added_cations_1e14_per_cm2": {"La": 1.81, "P": 5.44}, "method": "Learned potentials made this structure. NEP89 quenched the two films, and PET-MAD relaxed them, and then, with every mass set to 25 u, melted the middle of the stack at 5000 K, held it at 3200 K for 4.5 ps, cooled it to 1400 K in 9 ps and then to 100 K, and relaxed it. r²SCAN at 500 eV (PAW, Γ point, dipole correction) then relaxed it for up to 12 steps, towards 0.12 eV/Å. Atoms tagged 0 stayed where the potentials put them, and those tagged 2 moved as one body. The undoped stacks' and crystalline oxides' values were calculated beforehand in the DFT code, with the same PAW files. A threshold shift is the vacuum step of a blank, which is the same stack with a layer of HfO₂, less this stack's. In trials with P alone, no chain of bonds joined the silica to the hafnia in 3 of 16 cells. The shift of such a cell is that of two separate faces with the oxide between them, and not of a bonded gate stack.", "check_against_measurements": "This method missed its check: for six elements, differences between mean shifts were 0.32 V off, where 0.25 was allowed and predicting no change gives 0.44. That supports a large change's direction, and not its size. The other quantities are unchecked. No measured shift was compared for P.", "limits": "There is no silicon channel, gate metal or fixed charge, and the layer was put at the interface by hand. The potentials have no explicit long-range electrostatics. PET-MAD's energies favour large dipoles more than r²SCAN's do, so it probably exaggerates differences between layers. The slab's free faces can set its gap. The melt's height is fixed by an assumed volume for each oxide, which the added thickness mostly repeats.", "note": "This is one small glass. Its step scatters from glass to glass by 0.6 to 1.2 V, depending on the layer, so only the mean of many is a prediction. A state's shares are as the DFT code divides it among the atoms, and another division would give other shares.", "zero_of_the_shifts": "The blank only adds HfO₂ to HfO₂, which should shift nothing, yet its vacuum step lies 0.26 ± 0.05 V from that of the stack with no layer, for an unknown cause. So the zero of these shifts is unsure by about that much, and those from the blank were mostly more negative than the measured ones.", "threshold_shift_of_all_cells_V": {"mean": -0.51, "standard_error": 0.103, "cells": 127, "mean_from_the_stack_with_no_layer": -0.246}, "r2SCAN": {"vacuum_step_hafnia_less_silica_eV": -0.64, "slab_gap_eV": 4.231, "highest_filled_state_shares": {"Si": 0.0, "O": 0.95, "Hf": 0.05, "P": 0.0, "La": 0.0}, "lowest_empty_state_shares": {"Si": 0.0, "O": 0.38, "Hf": 0.6, "P": 0.01, "La": 0.01}, "threshold_shift_V": -0.886, "largest_force_left_eV_per_angstrom": 0.052, "dopants": {"La": {"effective_coordination_number": 4.4, "oxygen_bond_angstrom": 2.368, "share_of_its_oxygens_on_Si": 0.2, "share_of_its_oxygens_on_Hf": 0.4}, "P": {"effective_coordination_number": 3.94, "oxygen_bond_angstrom": 1.537, "share_of_its_oxygens_on_Si": 0.21, "share_of_its_oxygens_on_Hf": 0.58}}, "Si_O_Si_bridges": 44, "oxygens_on_one_Si": 8, "O_O_bonds": 0}, "structure_from_the_learned_potentials": {"cell_angstrom": [10.5, 10.5, 30.0], "elements": "Si Si O O Si O Si O Si Si O O O O O O Si O O Si O O Si O O O O O Si O O O O Si O O Si Si O O Si O Si Si O O Si Si O O O O O O Si O O O O O O O Si O O Si O Si Si O O Si O O O Hf Hf O Hf Hf O Hf Hf O O O O O O Hf O O O O O O O O O Hf Hf O O O Hf Hf O O O Hf O O O O Hf O Hf O O Hf Hf O Hf Hf Hf Hf O O O O O Hf O Hf O O O O O Hf O O O Hf P O O P La O O O P O O O O P O O P O O O La P O O O O", "tags": "10101111000111100010000110110000000110011110001110101001110001100001000111221222111212212211122122212112111212222121112212112121112222112121112211111111111111111111111111", "positions_angstrom": [[0.503, 4.141, 11.598], [3.743, 7.962, 6.112], [10.392, 8.283, 12.447], [6.683, 7.696, 8.007], [9.689, 6.892, 11.985], [1.216, 7.849, 9.435], [4.93, 0.17, 11.77], [2.722, 5.641, 9.179], [7.82, 4.75, 7.165], [2.595, 2.684, 7.441], [5.491, 1.182, 6.278], [1.676, 1.406, 13.634], [4.095, 3.228, 12.895], [4.091, 1.39, 14.855], [4.186, 5.807, 12.176], [7.615, 5.301, 8.683], [2.109, 6.927, 8.421], [10.08, 1.79, 8.278], [6.197, 6.532, 10.489], [6.416, 6.373, 8.891], [4.412, 10.348, 8.24], [3.906, 3.559, 7.761], [4.159, 0.345, 6.704], [5.906, 10.016, 10.571], [4.043, 9.666, 12.617], [9.396, 4.462, 7.002], [4.215, 1.146, 10.617], [5.738, 1.152, 12.817], [6.806, 7.455, 6.395], [1.114, 6.364, 7.289], [6.284, 1.548, 8.775], [2.072, 2.208, 8.878], [2.573, 7.153, 5.26], [4.028, 4.717, 8.882], [5.128, 5.672, 8.229], [0.123, 3.694, 10.071], [10.121, 8.21, 9.512], [6.64, 1.864, 7.209], [7.368, 5.939, 6.14], [2.098, 4.253, 11.682], [0.548, 1.523, 12.502], [10.457, 5.536, 12.173], [9.531, 9.586, 11.943], [9.496, 8.738, 6.467], [3.752, 9.564, 5.812], [1.523, 3.654, 6.768], [4.99, 2.214, 13.791], [0.59, 2.21, 9.515], [4.394, 4.061, 10.321], [0.493, 5.216, 5.072], [6.558, 4.941, 12.685], [6.892, 3.44, 6.932], [10.419, 3.022, 12.601], [9.544, 8.254, 8.028], [1.056, 6.641, 5.697], [9.352, 7.066, 10.404], [9.762, 9.592, 10.326], [0.839, 1.341, 10.881], [3.296, 7.754, 7.676], [2.926, 1.389, 6.551], [8.011, 1.134, 6.812], [9.867, 0.422, 12.716], [3.68, 4.291, 11.772], [10.473, 7.84, 5.515], [5.292, 7.533, 5.779], [9.605, 1.288, 6.784], [10.063, 10.273, 6.402], [5.22, 0.534, 9.463], [0.107, 3.94, 6.064], [7.954, 8.522, 5.925], [10.096, 2.412, 5.675], [5.733, 6.197, 11.99], [0.654, 2.145, 21.28], [0.588, 7.471, 19.328], [2.001, 4.036, 23.111], [8.721, 0.535, 24.493], [1.81, 1.994, 19.584], [4.72, 7.54, 22.918], [3.474, 0.537, 24.502], [6.135, 2.286, 23.392], [2.637, 5.109, 17.835], [9.48, 3.806, 15.907], [9.758, 0.376, 17.125], [9.972, 4.039, 22.907], [0.615, 8.99, 17.21], [9.971, 0.538, 22.911], [4.77, 2.29, 24.869], [3.362, 9.554, 17.542], [4.72, 0.54, 22.915], [0.888, 5.787, 23.393], [0.284, 0.48, 19.078], [8.567, 9.327, 20.68], [5.832, 2.329, 21.289], [9.969, 7.538, 22.908], [2.001, 7.539, 23.112], [6.154, 5.597, 20.919], [10.018, 2.289, 24.867], [7.578, 9.288, 24.916], [7.578, 5.783, 24.922], [6.851, 9.356, 19.4], [6.135, 9.287, 23.395], [3.4, 2.462, 20.631], [1.152, 1.006, 16.506], [2.328, 2.287, 24.928], [9.806, 7.64, 20.868], [4.729, 0.676, 20.752], [2.804, 0.132, 19.923], [2.329, 9.288, 24.927], [0.628, 9.256, 21.183], [3.473, 7.537, 24.504], [7.25, 0.537, 23.101], [4.72, 4.044, 22.917], [2.0, 0.537, 23.114], [4.168, 7.558, 16.332], [0.888, 2.286, 23.396], [8.036, 4.497, 19.57], [4.718, 3.991, 20.682], [3.265, 5.314, 20.707], [10.02, 9.283, 24.867], [8.724, 7.533, 24.494], [9.689, 0.505, 20.891], [7.577, 2.284, 24.916], [1.693, 9.213, 18.954], [1.798, 5.754, 19.567], [0.887, 9.286, 23.396], [2.177, 2.268, 15.487], [7.25, 4.037, 23.102], [7.751, 7.062, 19.465], [2.729, 2.608, 17.862], [6.542, 5.629, 15.131], [7.247, 7.535, 23.109], [3.473, 4.037, 24.503], [10.019, 5.784, 24.864], [8.723, 4.034, 24.492], [8.707, 2.154, 20.65], [5.853, 9.483, 21.216], [4.77, 5.788, 24.879], [5.51, 8.208, 18.298], [2.327, 5.788, 24.923], [9.706, 3.871, 20.804], [0.873, 3.719, 15.464], [8.281, 9.645, 17.942], [4.772, 9.289, 24.873], [6.133, 5.784, 23.4], [3.564, 3.922, 17.558], [6.025, 7.602, 12.796], [6.126, 3.193, 14.462], [7.417, 8.096, 13.289], [7.817, 7.098, 16.704], [9.941, 7.344, 15.676], [8.984, 2.113, 16.757], [4.739, 3.969, 18.563], [7.551, 5.75, 20.279], [0.539, 5.802, 21.243], [3.804, 3.75, 16.078], [3.092, 7.578, 18.806], [5.828, 0.472, 19.138], [6.889, 4.524, 14.186], [9.761, 9.816, 15.391], [8.588, 5.888, 21.422], [0.215, 8.634, 15.705], [8.355, 6.872, 12.965], [8.91, 5.24, 17.011], [7.293, 8.483, 14.709], [3.555, 9.446, 14.775], [4.076, 8.175, 17.706], [8.363, 4.132, 14.241], [1.466, 8.629, 14.856], [7.947, 9.223, 12.355], [0.726, 3.904, 19.431]]}, "structure_after_r2SCAN": {"cell_angstrom": [10.5, 10.5, 30.0], "elements": "Si Si O O Si O Si O Si Si O O O O O O Si O O Si O O Si O O O O O Si O O O O Si O O Si Si O O Si O Si Si O O Si Si O O O O O O Si O O O O O O O Si O O Si O Si Si O O Si O O O Hf Hf O Hf Hf O Hf Hf O O O O O O Hf O O O O O O O O O Hf Hf O O O Hf Hf O O O Hf O O O O Hf O Hf O O Hf Hf O Hf Hf Hf Hf O O O O O Hf O Hf O O O O O Hf O O O Hf P O O P La O O O P O O O O P O O P O O O La P O O O O", "tags": "10101111000111100010000110110000000110011110001110101001110001100001000111221222111212212211122122212112111212222121112212112121112222112121112211111111111111111111111111", "positions_angstrom": [[0.585, 4.073, 11.628], [3.743, 7.962, 6.112], [10.449, 8.227, 12.403], [6.683, 7.696, 8.007], [9.764, 6.826, 11.96], [1.231, 7.858, 9.426], [5.058, 0.068, 11.719], [2.719, 5.636, 9.177], [7.82, 4.75, 7.165], [2.595, 2.684, 7.441], [5.491, 1.182, 6.278], [1.859, 1.277, 13.49], [4.246, 3.135, 12.837], [4.325, 1.281, 14.737], [4.241, 5.748, 12.185], [7.615, 5.301, 8.683], [2.109, 6.927, 8.421], [10.08, 1.79, 8.278], [6.198, 6.568, 10.477], [6.416, 6.373, 8.891], [4.412, 10.348, 8.24], [3.906, 3.559, 7.761], [4.159, 0.345, 6.704], [5.992, 9.953, 10.475], [4.221, 9.537, 12.566], [9.396, 4.462, 7.002], [4.268, 1.063, 10.632], [5.928, 1.06, 12.691], [6.806, 7.455, 6.395], [1.114, 6.364, 7.289], [6.284, 1.548, 8.775], [2.072, 2.208, 8.878], [2.573, 7.153, 5.26], [4.028, 4.717, 8.882], [5.128, 5.672, 8.229], [0.151, 3.651, 10.109], [10.128, 8.18, 9.509], [6.64, 1.864, 7.209], [7.368, 5.939, 6.14], [2.181, 4.162, 11.698], [0.659, 1.424, 12.452], [10.544, 5.48, 12.174], [9.573, 9.534, 11.945], [9.496, 8.738, 6.467], [3.752, 9.564, 5.812], [1.523, 3.654, 6.768], [5.201, 2.12, 13.676], [0.596, 2.184, 9.512], [4.433, 4.038, 10.294], [0.493, 5.216, 5.072], [6.639, 4.88, 12.54], [6.892, 3.44, 6.932], [10.543, 2.929, 12.628], [9.544, 8.254, 8.028], [1.056, 6.641, 5.697], [9.406, 6.992, 10.381], [9.749, 9.548, 10.324], [0.859, 1.262, 10.825], [3.296, 7.754, 7.676], [2.926, 1.389, 6.551], [8.011, 1.134, 6.812], [9.94, 0.372, 12.696], [3.763, 4.226, 11.769], [10.473, 7.84, 5.515], [5.292, 7.533, 5.779], [9.605, 1.288, 6.784], [10.063, 10.273, 6.402], [5.252, 0.502, 9.446], [0.107, 3.94, 6.064], [7.954, 8.522, 5.925], [10.096, 2.412, 5.675], [5.776, 6.166, 11.971], [0.965, 2.072, 20.929], [0.814, 7.348, 18.998], [2.311, 3.951, 22.77], [9.031, 0.45, 24.152], [2.102, 1.912, 19.211], [5.029, 7.456, 22.576], [3.784, 0.452, 24.161], [6.445, 2.202, 23.051], [2.935, 5.077, 17.508], [9.753, 3.651, 15.53], [10.054, 0.238, 16.807], [10.282, 3.954, 22.565], [0.952, 8.867, 16.946], [10.281, 0.453, 22.569], [5.08, 2.206, 24.528], [3.697, 9.433, 17.36], [5.03, 0.456, 22.573], [1.198, 5.702, 23.051], [0.568, 0.384, 18.763], [8.855, 9.248, 20.398], [6.121, 2.245, 20.945], [10.279, 7.454, 22.566], [2.31, 7.454, 22.771], [6.448, 5.533, 20.62], [10.328, 2.205, 24.525], [7.888, 9.203, 24.575], [7.888, 5.698, 24.58], [7.137, 9.292, 19.098], [6.445, 9.202, 23.053], [3.705, 2.398, 20.225], [1.504, 0.884, 16.311], [2.638, 2.203, 24.587], [10.056, 7.532, 20.54], [5.006, 0.602, 20.419], [3.073, 0.066, 19.644], [2.639, 9.203, 24.586], [0.939, 9.146, 20.814], [3.783, 7.453, 24.163], [7.56, 0.452, 22.76], [5.03, 3.96, 22.576], [2.31, 0.453, 22.773], [4.416, 7.402, 16.171], [1.197, 2.202, 23.055], [8.299, 4.392, 19.28], [5.017, 3.909, 20.339], [3.547, 5.199, 20.373], [10.329, 9.199, 24.526], [9.034, 7.449, 24.152], [9.982, 0.419, 20.559], [7.887, 2.2, 24.574], [1.938, 9.115, 18.748], [2.079, 5.666, 19.244], [1.196, 9.202, 23.054], [2.459, 2.212, 15.297], [7.56, 3.952, 22.761], [8.093, 6.953, 19.207], [3.062, 2.586, 17.522], [6.701, 5.496, 14.993], [7.557, 7.45, 22.768], [3.783, 3.952, 24.162], [10.329, 5.7, 24.522], [9.033, 3.95, 24.15], [9.009, 2.063, 20.319], [6.148, 9.414, 20.893], [5.08, 5.703, 24.537], [5.804, 8.044, 18.104], [2.637, 5.703, 24.582], [10.022, 3.773, 20.477], [1.17, 3.662, 15.225], [8.599, 9.57, 17.689], [5.082, 9.205, 24.532], [6.443, 5.7, 23.059], [3.883, 3.916, 17.217], [6.103, 7.529, 12.829], [6.382, 3.068, 14.291], [7.504, 8.02, 13.296], [8.05, 6.833, 16.555], [10.174, 7.153, 15.548], [9.27, 1.934, 16.317], [5.066, 3.969, 18.209], [7.853, 5.638, 20.012], [0.829, 5.704, 20.915], [4.106, 3.755, 15.738], [3.368, 7.477, 18.631], [6.085, 0.374, 18.795], [7.061, 4.435, 14.007], [10.075, 9.613, 15.122], [8.886, 5.761, 21.149], [0.488, 8.416, 15.493], [8.434, 6.805, 12.944], [9.16, 4.968, 16.742], [7.423, 8.394, 14.722], [3.715, 9.333, 14.726], [4.362, 8.039, 17.532], [8.546, 4.117, 13.954], [1.71, 8.32, 14.611], [7.995, 9.166, 12.367], [1.016, 3.815, 19.083]]}, "run_times": ["melt and quench of 2 cells with the learned potential PET-MAD, 64 runs (170 atoms): 2,454 to 5,757 s each on 4 vCPUs (AMD EPYC, Intel Xeon).", "r²SCAN relaxation, 128 runs (170 atoms): 108 to 1,222 s each on 16 vCPUs (AMD EPYC, Intel Xeon).", "HSE06 single point, 4 runs (170 atoms): 408 to 921 s each on 16 vCPUs (AMD EPYC, Intel Xeon)."]}